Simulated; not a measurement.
{"formula": "SnSbTe2", "space_group": "P4/mmm", "property": "relaxed structure and formation energy", "method": {"name": "r²SCAN+rVV10", "program": "dft"}, "notes": ["A learned potential took the relaxation's first steps, and DFT finished it. No distortion of lower symmetry was looked for, except any that an order of spins or orbitals brings, so the crystal may be unstable against one.", "The values with spin–orbit coupling rest on a further run, with no atom moved. All the others leave it out.", "The hull is built from a list of measured and predicted phases of these elements, in the same method. Most of those were relaxed by a learned potential and then loosely by DFT, which in a few left the potential's cell as it was.", "The states at the Fermi level are averaged over about 0.1 eV.", "A label such as Te1 counts that element's sites, in the structure's order.", "The formation energy is relative to grey Sn, rhombohedral Sb and trigonal Te.", "Our list of phases has no other structure of this formula, so none was compared."], "values": {"formation_energy_eV_per_atom": -0.104, "energy_above_hull_meV_per_atom": 94, "cohesive_energy_eV_per_atom": 2.92, "band_gap_eV": 0.0, "states_at_fermi_level_per_eV_per_atom": 0.58, "unenhanced_sommerfeld_coefficient_mJ_per_K2_per_mol_of_atoms": 1.37, "density_g_per_cm3": 6.6, "volume_Å3_per_atom": 31.17, "magnetic_order": "none", "formation_energy_with_spin_orbit_eV_per_atom": -0.096, "band_gap_with_spin_orbit_eV": 0.0, "states_at_fermi_level_with_spin_orbit_per_eV_per_atom": 0.57, "dimensions_of_bonding": 3, "is_polar": false, "nearest_neighbours_Å": {"Sb–Te": 3.15, "Sn–Te": 3.15}, "neighbours": {"Sn": "6 Te at 3.15 Å [SnTe₆ octahedron]", "Sb": "6 Te at 3.15 Å [SbTe₆ octahedron]", "Te1": "4 Sb at 3.15 Å and 2 Sn at 3.15 Å", "Te2": "4 Sn at 3.15 Å and 2 Sb at 3.15 Å"}, "lowest_mixture_of_other_formulas": [{"formula": "SnSb6Te10", "space_group": "R-3m", "share_of_atoms": 0.472, "formation_energy_eV_per_atom": -0.151, "structure_is_by_analogy": true}, {"formula": "SnTe", "space_group": "Fm-3m", "share_of_atoms": 0.444, "formation_energy_eV_per_atom": -0.283, "structure_is_from": "the Materials Project"}, {"formula": "Sb", "share_of_atoms": 0.083}], "energy_above_that_mixture_meV_per_atom": 94}, "structure": {"cell": {"a": 4.45, "c": 6.296}, "sites": [["Sn", "1a", 0, 0, 0], ["Sb", "1d", 0.5, 0.5, 0.5], ["Te", "1b", 0, 0, 0.5], ["Te", "1c", 0.5, 0.5, 0]], "relaxed_in": "r²SCAN+rVV10", "before_relaxation": {"source": "a calculated one from the Alexandria database", "space_group": "P4/mmm", "cell": {"a": 4.459, "c": 6.477}, "sites": [["Sn", "1a", 0, 0, 0], ["Sb", "1d", 0.5, 0.5, 0.5], ["Te", "1b", 0, 0, 0.5], ["Te", "1c", 0.5, 0.5, 0]]}}, "notes_on_the_results": {"notes": ["Through its 6 Te, Sn shares edges with 4 Sn and 8 Sb, and corners with 6 Sn (Sn–Te–Sn 180°). Through its 6 Te, Sb shares edges with 8 Sn and 4 Sb, and corners with 6 Sb (Sb–Te–Sb 180°).", "No lower state came from starting with parallel or opposed spins."], "on_the_method": {"known_error": "On compounds with a large volume per atom in our tests, it missed measured formation enthalpies by 0.06 eV per atom and volumes by 1.7% on average. Its competing phases and elements may have used any of our builds. Put on one zero, their energies agreed within 0.13 meV per atom in nine of ten, but about one magnetic run in fifty ended in another state."}}, "run_times": {"relaxation_and_ground_state": ["The learned potential PET-MAD, first guess at the structure, which DFT may not use (4 atoms): 18 s on 4 vCPUs (AMD EPYC).", "r²SCAN+rVV10 single point, 8 runs: from 5 s (4 atoms, 256 k-points, light settings) to 18 s (8 atoms, 128 k-points, spin-polarised, light settings) on 4 vCPUs, summing to 91 s.", "r²SCAN+rVV10 relaxation (4 atoms, 294 k-points, 5 steps): 10 s on 4 vCPUs (AMD EPYC).", "r²SCAN+rVV10 relaxation (4 atoms, 1,694 k-points, 5 steps): 11 s on 16 vCPUs (Intel Xeon).", "r²SCAN+rVV10 single point with band energies (4 atoms, 392 k-points, bands at 186 k-points): 14 s on 4 vCPUs (Intel Xeon).", "r²SCAN+rVV10 single point with density of states (4 atoms, 1,521 k-points): 30 s on 4 vCPUs (Intel Xeon).", "r²SCAN+rVV10+SOC single point with density of states (4 atoms, 1,521 k-points): 17 s on 16 vCPUs (AMD EPYC).", "Together these used 18 vCPU-minutes."]}}